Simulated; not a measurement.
{"material": "amorphous Ge₅₅Si₄₅ oxide", "family": "optical oxide films and glasses", "design": {"base": "Si", "second": "Ge", "second_percent": 55, "third": null, "third_percent": 0, "fourth": null, "fourth_percent": 0}, "nominal_atomic_percent": {"Ge": 18.33, "O": 66.67, "Si": 15.0}, "method": "One cell of this glass, which learned potentials quenched from the melt and DFT then relaxed. One cell's values scatter about the glass's. Springs kept the hot anions from pairing. So fast a quench leaves more disorder than a real glass has, and the composition may really crystallise or unmix. VASP then calculated the cells in r²SCAN+rVV10 at one k-point, without spin. A cell counts as relaxed if no force is over 0.15 eV/Å. A learned potential proposes how the ions follow a strain or a field, and directions in which it slides are pinned. That can leave one cell's modulus a fifth too high. The moduli are Voigt's averages, an upper bound. Neighbours are counted within 1.32 times the cation's usual distance to its three nearest anions, and their means are over the cations. The mean bond length averages each kind of bond's median. The formation energy is from the elements' crystals and molecules, whose runs had their own cutoff and k-meshes, with no correction. The electrons' responses are plain r²SCAN's. The spectrum is of independent electrons on a finer mesh, with the empty bands raised by HSE06's shift. Tauc's line is fitted where α is 30,000 to 200,000 per cm, and no gap is given where it ends well below the cells' lowest transitions. The index is at 633 nm, from ε∞ in a finite field, with that spectrum's dispersion.", "check_against_measurements": {"summary": "Against measurements on dense films and bulk glasses of oxides and oxynitrides, this method's mean error, and its root-mean-square error in a change, were: density 1% low and 5% (45 cases); Young's modulus 18% low and 21% (29 cases); index 1% high and 3% (34 cases); dielectric constant κ 3% low and 37% (76 cases); Tauc gap 13% low and 23% (31 cases, and 1 with no value). Over amorphous materials of all sorts, they were 1% high and 2% for 50 bond lengths, and 1% high and 13% for 53 coordination numbers. No formation energy or thermal conductivity was compared.", "properties": {"density": {"bar": "met", "least_change_taken_as_resolved": "12%"}, "Young's modulus": {"bar": "missed, with an error in a change of 21% (23% among films), against a bar of 11% and 64% for predicting no change", "least_change_taken_as_resolved": "26%"}, "refractive index": {"bar": "missed, with an error in a change of 4.1% among films, against a bar of 3.5% and 19% for predicting no change", "least_change_taken_as_resolved": "7%"}, "dielectric constant κ": {"bar": "missed, with an error in a change of 37% (45% among films), against a bar of 15% and 90% for predicting no change", "least_change_taken_as_resolved": "57%"}, "Tauc gap": {"bar": "missed, with an error in a change of 23%, against a bar of 9% and 39% for predicting no change", "least_change_taken_as_resolved": "26%"}, "mean bond length": {"bar": "missed, with an error in a change of 2.7% among films, against a bar of 2% and 22% for predicting no change", "least_change_taken_as_resolved": "4%"}, "mean coordination number": {"bar": "missed, with an error in a change of 13% (15% among films), against a bar of 10% and 69% for predicting no change", "least_change_taken_as_resolved": "17%"}}}, "atoms_in_the_cell": {"Ge": 18, "O": 66, "Si": 15}, "density_g_per_cm3": 2.864, "youngs_modulus_gpa": 47.197, "mean_coordination": 4.0, "mean_bond_length_angstrom": 1.691, "formation_energy_ev_per_atom": -2.284, "static_dielectric_constant": 4.41, "refractive_index": 1.522, "tauc_gap_ev": 5.424, "bulk_modulus_gpa": 31.847, "shear_modulus_gpa": 18.833, "electronic_dielectric_constant": 2.283, "hse06_gap_between_levels_at_gamma_ev": 5.668, "failures": [], "structure_from_the_learned_potential": {"cubic_cell_side_angstrom": 11.801, "positions_angstrom": {"Ge": [[6.681, 8.311, 6.53], [3.967, 5.217, 10.699], [9.711, 1.151, 11.078], [11.549, 10.26, 6.782], [9.837, 2.272, 2.093], [1.702, 4.064, 8.696], [7.377, 1.15, 3.874], [10.137, 9.888, 3.308], [3.666, 2.792, 0.767], [1.124, 1.733, 10.846], [1.488, 4.69, 5.773], [9.042, 7.796, 4.357], [0.486, 0.302, 3.015], [11.544, 7.415, 11.12], [8.645, 5.222, 2.309], [8.366, 11.02, 6.468], [3.051, 10.037, 2.339], [2.587, 7.332, 0.401]], "O": [[8.965, 1.792, 3.529], [7.838, 2.8, 7.484], [6.343, 2.443, 4.43], [8.088, 6.225, 0.984], [7.623, 11.779, 5.112], [5.281, 8.346, 5.475], [9.6, 4.648, 6.871], [1.736, 9.565, 9.389], [1.117, 11.015, 5.968], [7.408, 5.252, 8.23], [3.003, 7.766, 10.542], [3.53, 9.983, 6.606], [8.624, 0.281, 7.786], [11.226, 9.127, 11.299], [11.045, 11.249, 3.924], [1.506, 1.256, 4.037], [2.506, 4.179, 7.133], [2.571, 7.922, 5.362], [1.803, 2.481, 9.424], [7.227, 4.618, 5.642], [2.912, 8.45, 1.666], [11.424, 1.504, 2.059], [3.625, 9.829, 3.97], [0.758, 6.216, 6.171], [8.454, 9.335, 3.621], [3.484, 3.737, 2.221], [8.825, 1.865, 9.77], [1.166, 0.01, 10.579], [8.073, 7.501, 5.789], [7.273, 4.354, 2.92], [4.855, 1.551, 0.993], [6.535, 0.311, 2.592], [10.393, 2.264, 7.594], [8.918, 1.66, 0.741], [0.0, 4.374, 8.389], [11.574, 10.982, 8.391], [2.439, 5.174, 9.822], [0.887, 6.893, 0.542], [2.057, 2.153, 0.459], [2.422, 7.479, 7.886], [9.627, 11.197, 11.027], [9.926, 10.257, 6.138], [6.218, 7.546, 8.019], [5.251, 5.774, 9.698], [9.899, 4.034, 1.968], [4.396, 10.806, 1.516], [5.033, 4.765, 4.154], [3.325, 0.646, 5.895], [0.518, 7.242, 9.589], [8.701, 8.716, 0.014], [3.429, 2.862, 4.749], [10.725, 8.405, 4.106], [2.324, 5.039, 4.272], [7.548, 6.916, 10.278], [2.323, 11.743, 8.202], [0.078, 3.629, 5.83], [0.276, 8.607, 6.832], [4.361, 3.592, 11.192], [7.201, 9.885, 7.049], [11.226, 2.052, 11.046], [3.692, 5.98, 0.47], [10.196, 10.27, 1.611], [10.058, 6.534, 11.135], [9.186, 6.246, 3.596], [4.008, 0.753, 3.344], [1.521, 10.917, 2.194]], "Si": [[6.492, 4.064, 4.311], [8.004, 4.358, 7.04], [3.589, 4.134, 3.778], [2.573, 11.286, 6.683], [9.893, 9.841, 0.083], [8.573, 7.108, 11.504], [8.929, 1.805, 8.157], [3.055, 1.341, 4.486], [10.923, 3.748, 7.158], [1.219, 11.047, 9.169], [4.988, 0.4, 2.113], [3.794, 8.99, 5.341], [6.609, 6.374, 9.067], [1.941, 7.986, 9.333], [1.501, 7.591, 6.533]]}}, "structure_relaxed_by_dft": {"cubic_cell_side_angstrom": 11.731, "positions_angstrom": {"Ge": [[6.632, 8.248, 6.474], [3.931, 5.178, 10.639], [9.627, 1.173, 11.013], [11.488, 10.207, 6.743], [9.795, 2.282, 2.083], [1.684, 4.032, 8.642], [7.346, 1.16, 3.849], [10.088, 9.856, 3.298], [3.667, 2.745, 0.747], [1.105, 1.718, 10.801], [1.47, 4.645, 5.716], [9.022, 7.749, 4.345], [0.501, 0.323, 3.003], [11.463, 7.363, 11.059], [8.601, 5.2, 2.281], [8.309, 10.952, 6.45], [3.038, 9.979, 2.332], [2.565, 7.271, 0.43]], "O": [[8.935, 1.823, 3.538], [7.77, 2.768, 7.399], [6.278, 2.436, 4.384], [7.998, 6.218, 0.992], [7.585, 0.007, 5.103], [5.249, 8.266, 5.397], [9.54, 4.61, 6.798], [1.723, 9.491, 9.317], [1.136, 10.945, 5.929], [7.38, 5.219, 8.19], [2.985, 7.707, 10.498], [3.527, 9.893, 6.604], [8.562, 0.249, 7.797], [11.169, 9.08, 11.237], [10.984, 11.22, 3.93], [1.524, 1.274, 4.023], [2.496, 4.153, 7.083], [2.539, 7.867, 5.308], [1.795, 2.449, 9.373], [7.164, 4.619, 5.595], [2.899, 8.366, 1.714], [11.382, 1.523, 2.033], [3.593, 9.822, 3.975], [0.719, 6.161, 6.122], [8.41, 9.293, 3.628], [3.478, 3.691, 2.195], [8.734, 1.908, 9.721], [1.139, 11.722, 10.551], [8.047, 7.447, 5.774], [7.241, 4.309, 2.88], [4.882, 1.526, 0.956], [6.539, 0.279, 2.57], [10.32, 2.222, 7.546], [8.838, 1.647, 0.763], [11.713, 4.339, 8.335], [11.492, 10.934, 8.351], [2.394, 5.15, 9.779], [0.864, 6.838, 0.566], [2.052, 2.106, 0.484], [2.413, 7.399, 7.828], [9.569, 11.15, 10.935], [9.861, 10.184, 6.097], [6.144, 7.49, 7.952], [5.204, 5.731, 9.627], [9.874, 4.039, 1.92], [4.392, 10.713, 1.492], [5.0, 4.789, 4.099], [3.358, 0.625, 5.86], [0.502, 7.174, 9.526], [8.641, 8.69, 0.032], [3.441, 2.867, 4.738], [10.704, 8.36, 4.066], [2.282, 5.007, 4.206], [7.478, 6.907, 10.212], [2.316, 11.683, 8.173], [0.078, 3.562, 5.777], [0.261, 8.547, 6.8], [4.334, 3.544, 11.089], [7.117, 9.828, 6.998], [11.143, 2.076, 10.991], [3.67, 5.917, 0.495], [10.143, 10.264, 1.605], [9.972, 6.49, 11.082], [9.153, 6.201, 3.581], [4.007, 0.759, 3.298], [1.51, 10.856, 2.167]], "Si": [[6.441, 4.056, 4.265], [7.946, 4.333, 6.98], [3.569, 4.125, 3.737], [2.587, 11.214, 6.661], [9.836, 9.81, 0.08], [8.494, 7.09, 11.441], [8.85, 1.791, 8.114], [3.079, 1.343, 4.463], [10.851, 3.7, 7.101], [1.208, 10.977, 9.131], [4.996, 0.376, 2.079], [3.766, 8.929, 5.312], [6.558, 6.337, 9.007], [1.932, 7.913, 9.273], [1.476, 7.528, 6.485]]}}, "run_times": ["melt and quench on the learned potential PET-MAD-S 1.6 (with VASP's single points, to correct its pressure), 6 runs (99 to 102 atoms): 5,600 to 10,255 s each on 4 vCPUs (AMD EPYC).", "r²SCAN+rVV10 relaxation in VASP, 6 runs (99 to 102 atoms): 1,015 to 1,703 s each on 16 vCPUs (AMD EPYC).", "r²SCAN response to a field in VASP, 4 runs (99 to 102 atoms): 1,238 to 4,645 s each on 16 vCPUs (AMD EPYC, Intel Xeon).", "r²SCAN+rVV10 force constants in VASP, 4 runs (99 to 102 atoms): 1,133 to 1,757 s each on 16 vCPUs (AMD EPYC, Intel Xeon).", "r²SCAN+rVV10 elastic constants in VASP, 6 runs (99 to 102 atoms): 2,015 to 5,073 s each on 16 vCPUs (AMD EPYC, Intel Xeon).", "HSE06 levels in VASP, 4 runs (99 to 102 atoms): 249 to 326 s each on 16 vCPUs (AMD EPYC).", "r²SCAN optical spectrum in VASP, 4 runs (99 to 102 atoms): 553 to 929 s each on 16 vCPUs (AMD EPYC, Intel Xeon).", "r²SCAN response to a field in VASP (again, by damped steps, as the Born charges had missed their sum rule) (99 atoms): 3,111 s on 16 vCPUs (AMD EPYC)."]}